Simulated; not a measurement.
{"formula": "Ba2MnRuO6", "space_group": "C2/m", "property": "band gap", "method": {"name": "HSE06, without phonons or spin–orbit coupling", "program": "dft", "known_error": "In our tests on 44 magnetic insulators of 3d metals, HSE06 missed the measured gap, mostly an edge of absorption, by 0.7 eV on average, and was usually too wide."}, "notes": ["The least direct gap is taken within one spin.", "An atomic sphere holds only a third to three quarters of a 4d or 5d ion's spin.", "Coordinates of k are in the reciprocal axes of the conventional cell.", "The remaining notes are on the crystal's structure and ground state.", "r²SCAN+U can choose the wrong magnetic order, or give one to a crystal that really has none."], "caution": "Some of these results are doubtful; see the notes after them.", "values": {"band_gap_eV": 1.43, "gap_type": "indirect, but nearly direct", "valence_top_at": "zone-boundary point k = (1, 0, −0.5)", "conduction_bottom_at": "zone-boundary point k = (1, 0, 0)", "least_direct_gap_eV": 1.46, "least_direct_gap_at": "Γ", "sizes_of_the_largest_moments_within_atomic_spheres_μB": {"Mn": 3.3, "Ru": 1.53, "O": 0.16}}, "structure": {"cell": {"a": 9.968, "b": 5.705, "c": 14.083, "beta": 92.29}, "sites": [["Ba", "4i", -0.0023, 0, 0.2495], ["Ba", "4i", 0.3301, 0, 0.0909], ["Ba", "4i", 0.3328, 0, 0.4069], ["Mn", "2a", 0, 0, 0], ["Mn", "4i", 0.336, 0, 0.6524], ["Ru", "2c", 0, 0, 0.5], ["Ru", "4i", 0.3353, 0, 0.8423], ["O", "4i", 0.1682, 0, 0.5802], ["O", "4i", 0.1844, 0, 0.9208], ["O", "4i", 0.4805, 0, 0.744], ["O", "8j", 0.0737, 0.2452, 0.0831], ["O", "8j", 0.0785, 0.2411, 0.4209], ["O", "8j", 0.2428, 0.2716, 0.2452]], "relaxed_in": "r²SCAN+U (U = 1.7 eV on Mn)", "starting_structure": "a calculated one from the Materials Project"}, "ground_state": {"method": "r²SCAN+U", "program": "dft", "energy_above_hull_meV_per_atom": 0, "band_gap_eV": 0.34, "magnetic_order": "ferrimagnetic"}, "notes_on_the_results": {"notes": ["At their nearest, the two edges' k-points lie 0.22 Å⁻¹ apart.", "Both edges belong to the majority spin.", "HSE06 can hold up moments and open a false gap in a compound of a 4d or 5d metal that is really a metal, as many ruthenates and molybdates are.", "The remaining notes are on the crystal's structure and ground state.", "Started from a learned potential's guess instead, DFT relaxes the crystal into another form, with space group Cm and 13.45 Å³ per atom, which is 5 meV per atom lower, and which the energy above the hull doesn't count.", "The ground state leaves out spin–orbit coupling, which is strong on Ru, and can change or remove the moments, and with them the order and any gap."]}, "run_times": {"this_property": ["HSE06 single point with band energies (30 atoms, 30 k-points, bands at 6 k-points, spin-polarised): 91 s on 16 vCPUs (AMD EPYC)."]}}